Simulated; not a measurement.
{"material": "amorphous Ta₅₃Zr₂₆Ti₁₆Ge₅ oxide", "family": "optical oxide films and glasses", "design": {"base": "Ta", "second": "Zr", "second_percent": 26, "third": "Ge", "third_percent": 5, "fourth": "Ti", "fourth_percent": 16}, "nominal_atomic_percent": {"Ge": 1.53, "O": 69.37, "Ta": 16.23, "Ti": 4.9, "Zr": 7.96}, "method": "One cell of this glass, which learned potentials quenched from the melt and DFT then relaxed. One cell's values scatter about the glass's. Springs kept the hot anions from pairing. So fast a quench leaves more disorder than a real glass has, and the composition may really crystallise or unmix. VASP then calculated the cells in r²SCAN+rVV10 at one k-point, without spin. A cell counts as relaxed if no force is over 0.15 eV/Å. A learned potential proposes how the ions follow a strain or a field, and directions in which it slides are pinned. That can leave one cell's modulus a fifth too high. The moduli are Voigt's averages, an upper bound. Neighbours are counted within 1.32 times the cation's usual distance to its three nearest anions, and their means are over the cations. The mean bond length averages each kind of bond's median. The formation energy is from the elements' crystals and molecules, whose runs had their own cutoff and k-meshes, with no correction. The electrons' responses are plain r²SCAN's. The spectrum is of independent electrons on a finer mesh, with the empty bands raised by HSE06's shift. Tauc's line is fitted where α is 30,000 to 200,000 per cm, and no gap is given where it ends well below the cells' lowest transitions. The index is at 633 nm, from ε∞ in a finite field, with that spectrum's dispersion.", "check_against_measurements": {"summary": "Against measurements on dense films and bulk glasses of oxides and oxynitrides, this method's mean error, and its root-mean-square error in a change, were: density 1% low and 5% (45 cases); Young's modulus 18% low and 21% (29 cases); index 1% high and 3% (34 cases); dielectric constant κ 3% low and 37% (76 cases); Tauc gap 13% low and 23% (31 cases, and 1 with no value). Over amorphous materials of all sorts, they were 1% high and 2% for 50 bond lengths, and 1% high and 13% for 53 coordination numbers. No formation energy or thermal conductivity was compared.", "properties": {"density": {"bar": "met", "least_change_taken_as_resolved": "12%"}, "Young's modulus": {"bar": "missed, with an error in a change of 21% (23% among films), against a bar of 11% and 64% for predicting no change", "least_change_taken_as_resolved": "26%"}, "refractive index": {"bar": "missed, with an error in a change of 4.1% among films, against a bar of 3.5% and 19% for predicting no change", "least_change_taken_as_resolved": "7%"}, "dielectric constant κ": {"bar": "missed, with an error in a change of 37% (45% among films), against a bar of 15% and 90% for predicting no change", "least_change_taken_as_resolved": "57%"}, "Tauc gap": {"bar": "missed, with an error in a change of 23%, against a bar of 9% and 39% for predicting no change", "least_change_taken_as_resolved": "26%"}, "mean bond length": {"bar": "missed, with an error in a change of 2.7% among films, against a bar of 2% and 22% for predicting no change", "least_change_taken_as_resolved": "4%"}, "mean coordination number": {"bar": "missed, with an error in a change of 13% (15% among films), against a bar of 10% and 69% for predicting no change", "least_change_taken_as_resolved": "17%"}}}, "atoms_in_the_cell": {"Ge": 2, "O": 70, "Ta": 16, "Ti": 5, "Zr": 8}, "density_g_per_cm3": 6.593, "youngs_modulus_gpa": 120.681, "mean_coordination": 5.774, "mean_bond_length_angstrom": 2.001, "formation_energy_ev_per_atom": -3.147, "static_dielectric_constant": 20.258, "refractive_index": 2.165, "tauc_gap_ev": 4.589, "bulk_modulus_gpa": 101.215, "shear_modulus_gpa": 46.37, "electronic_dielectric_constant": 4.498, "hse06_gap_between_levels_at_gamma_ev": 4.658, "failures": [], "structure_from_the_learned_potential": {"cubic_cell_side_angstrom": 10.921, "positions_angstrom": {"Ge": [[2.696, 8.791, 8.267], [10.432, 2.546, 4.029]], "O": [[7.962, 4.577, 6.433], [3.19, 5.876, 7.887], [1.729, 8.643, 9.726], [5.187, 0.564, 0.945], [4.967, 5.281, 9.81], [2.829, 10.499, 7.8], [9.709, 0.988, 4.275], [6.449, 10.52, 5.875], [8.088, 1.377, 6.598], [1.32, 7.443, 1.629], [3.062, 2.39, 1.716], [8.677, 1.303, 9.063], [9.157, 9.773, 6.03], [6.306, 7.582, 9.958], [2.78, 3.44, 7.814], [8.018, 9.783, 3.6], [7.452, 9.117, 1.247], [10.219, 10.601, 9.966], [4.455, 8.662, 8.289], [8.303, 5.933, 9.216], [0.95, 2.156, 9.063], [6.51, 2.982, 9.086], [2.897, 6.341, 10.57], [9.832, 5.52, 4.454], [7.038, 9.558, 8.081], [9.92, 3.828, 7.938], [10.316, 8.776, 0.788], [4.669, 1.172, 6.646], [5.781, 3.302, 0.986], [5.323, 6.342, 1.467], [2.123, 4.951, 2.239], [7.234, 4.88, 3.639], [10.665, 1.09, 7.185], [4.239, 6.617, 5.534], [6.75, 1.081, 3.757], [7.85, 5.106, 1.096], [1.877, 7.842, 7.035], [5.269, 3.975, 6.268], [2.54, 0.238, 10.811], [3.892, 2.769, 10.05], [10.575, 8.715, 3.682], [10.435, 5.184, 1.338], [0.861, 4.993, 6.871], [2.773, 4.309, 5.212], [6.3, 7.284, 4.24], [1.913, 1.799, 6.246], [6.694, 6.857, 7.009], [4.143, 8.604, 0.334], [1.159, 2.626, 3.548], [10.462, 3.258, 5.63], [3.34, 7.716, 3.263], [4.271, 9.557, 5.652], [9.364, 3.339, 2.923], [5.045, 9.898, 3.132], [0.174, 9.565, 7.736], [1.271, 10.011, 5.359], [10.765, 6.586, 10.213], [8.801, 7.025, 2.494], [5.384, 0.465, 9.106], [4.635, 4.378, 3.292], [1.714, 4.236, 10.482], [2.11, 9.952, 2.599], [9.82, 6.952, 6.75], [9.219, 3.348, 10.395], [9.114, 0.125, 1.58], [0.097, 1.896, 0.767], [1.34, 7.072, 4.849], [9.129, 8.511, 8.926], [7.44, 1.403, 0.355], [3.842, 2.073, 4.395]], "Ta": [[9.19, 5.126, 10.7], [9.822, 5.14, 6.307], [9.069, 8.8, 2.257], [7.433, 7.574, 8.554], [0.76, 2.922, 7.42], [5.584, 1.995, 10.405], [10.775, 8.588, 9.94], [4.711, 8.226, 4.334], [1.339, 5.776, 0.726], [8.178, 0.17, 5.008], [5.287, 10.302, 7.598], [2.448, 6.07, 6.166], [9.444, 1.211, 0.048], [2.826, 3.446, 3.188], [6.019, 4.739, 2.095], [3.772, 2.861, 6.28]], "Ti": [[1.307, 0.068, 6.804], [1.524, 8.367, 3.147], [9.036, 5.154, 2.87], [4.747, 6.96, 10.793], [3.355, 4.76, 9.386]], "Zr": [[6.981, 0.019, 1.861], [9.252, 10.619, 7.985], [1.937, 2.096, 10.875], [6.25, 5.61, 5.49], [8.082, 2.887, 7.904], [3.57, 10.205, 1.221], [5.015, 0.415, 4.613], [0.008, 8.449, 5.82]]}}, "structure_relaxed_by_dft": {"cubic_cell_side_angstrom": 10.891, "positions_angstrom": {"Ge": [[2.723, 8.719, 8.258], [10.42, 2.512, 4.015]], "O": [[7.944, 4.547, 6.38], [3.154, 5.93, 7.913], [1.75, 8.588, 9.713], [5.162, 0.565, 0.943], [4.984, 5.294, 9.775], [2.864, 10.44, 7.798], [9.694, 0.956, 4.272], [6.403, 10.462, 5.855], [8.036, 1.38, 6.571], [1.324, 7.483, 1.581], [3.079, 2.392, 1.713], [8.644, 1.307, 9.037], [9.118, 9.735, 6.03], [6.343, 7.575, 9.958], [2.751, 3.465, 7.786], [7.967, 9.752, 3.589], [7.414, 9.082, 1.226], [10.198, 10.569, 9.946], [4.484, 8.588, 8.255], [8.279, 5.896, 9.157], [0.917, 2.143, 9.057], [6.49, 2.992, 9.085], [2.929, 6.326, 10.585], [9.874, 5.482, 4.417], [7.028, 9.53, 8.059], [9.882, 3.828, 7.927], [10.224, 8.705, 0.766], [4.647, 1.155, 6.629], [5.737, 3.302, 0.998], [5.339, 6.384, 1.49], [2.092, 4.96, 2.247], [7.237, 4.834, 3.624], [10.629, 1.07, 7.17], [4.216, 6.594, 5.504], [6.724, 1.076, 3.769], [7.828, 5.079, 1.064], [1.871, 7.835, 6.992], [5.25, 3.971, 6.294], [2.513, 0.239, 10.764], [3.877, 2.793, 10.004], [10.547, 8.678, 3.669], [10.395, 5.212, 1.338], [0.848, 4.993, 6.864], [2.752, 4.295, 5.202], [6.292, 7.243, 4.215], [1.912, 1.787, 6.25], [6.654, 6.825, 6.979], [4.15, 8.617, 0.281], [1.181, 2.609, 3.547], [10.436, 3.229, 5.623], [3.327, 7.675, 3.217], [4.223, 9.515, 5.606], [9.357, 3.299, 2.894], [5.037, 9.857, 3.099], [0.18, 9.52, 7.744], [1.228, 10.015, 5.358], [10.758, 6.548, 10.156], [8.723, 6.988, 2.535], [5.371, 0.468, 9.086], [4.626, 4.418, 3.292], [1.707, 4.243, 10.452], [2.118, 9.952, 2.634], [9.746, 6.943, 6.712], [9.222, 3.318, 10.381], [9.092, 0.117, 1.583], [0.108, 1.883, 0.801], [1.346, 7.058, 4.833], [9.114, 8.47, 8.892], [7.414, 1.405, 0.35], [3.848, 2.094, 4.394]], "Ta": [[9.181, 5.108, 10.642], [9.798, 5.121, 6.276], [9.021, 8.759, 2.264], [7.416, 7.559, 8.509], [0.753, 2.924, 7.412], [5.563, 1.993, 10.397], [10.756, 8.566, 9.895], [4.7, 8.19, 4.292], [1.339, 5.79, 0.72], [8.145, 0.17, 5.009], [5.253, 10.275, 7.58], [2.442, 6.057, 6.154], [9.423, 1.214, 0.05], [2.837, 3.462, 3.186], [6.024, 4.756, 2.081], [3.76, 2.853, 6.27]], "Ti": [[1.31, 0.066, 6.822], [1.522, 8.355, 3.133], [9.036, 5.124, 2.856], [4.769, 6.967, 10.77], [3.359, 4.774, 9.369]], "Zr": [[6.966, 0.01, 1.86], [9.211, 10.58, 7.98], [1.929, 2.11, 10.858], [6.238, 5.581, 5.46], [8.036, 2.895, 7.879], [3.547, 10.189, 1.208], [4.977, 0.399, 4.589], [10.885, 8.433, 5.81]]}}, "run_times": ["melt and quench on the learned potential PET-MAD-S 1.6 (with VASP's single points, to correct its pressure), 6 runs (98 to 101 atoms): 5,844 to 7,824 s each on 4 vCPUs (AMD EPYC).", "r²SCAN+rVV10 relaxation in VASP, 6 runs (98 to 101 atoms): 1,002 to 2,825 s each on 16 vCPUs (AMD EPYC).", "r²SCAN response to a field in VASP, 4 runs (98 to 101 atoms): 1,620 to 2,477 s each on 16 vCPUs (AMD EPYC, Intel Xeon).", "r²SCAN+rVV10 force constants in VASP, 4 runs (98 to 101 atoms): 1,260 to 1,845 s each on 16 vCPUs (AMD EPYC).", "r²SCAN+rVV10 elastic constants in VASP, 6 runs (98 to 101 atoms): 1,704 to 2,985 s each on 16 vCPUs (AMD EPYC, Intel Xeon).", "HSE06 levels in VASP, 4 runs (98 to 101 atoms): 235 to 697 s each on 16 vCPUs (AMD EPYC).", "r²SCAN optical spectrum in VASP, 4 runs (98 to 101 atoms): 918 to 1,301 s each on 16 vCPUs (AMD EPYC)."]}